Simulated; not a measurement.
{"formula": "La3MgAlS7", "space_group": "P6_3", "property": "point defect", "of": {"defect": "Al on Mg's site"}, "method": {"name": "r²SCAN supercell at one k-point, searched from several starting structures in PBEsol, corrected for its size, and set against HSE06's band edges", "program": "VASP 6.6.1, with our DFT code for the band edges and the permittivity, and pydefect 0.10.1 for the correction"}, "notes": ["Charges from +1 to −1 were calculated, in a supercell of 48 atoms whose images lie 10.3 Å apart. There, at one mean-value k-point, away from Γ, VASP relaxed twelve defect structures with PBEsol, and then, with r²SCAN, the best at each charge that the defect held. A relaxation stops, often at its first step in the second functional, once it is predicted to gain under 4 meV more in the first or 8 meV in the second, and that gain is counted. One that runs out of steps may have up to 50 meV left. The size correction (after Kumagai and Oba) uses a static permittivity of 15.4 to 20.0 by axis.", "The remaining notes are on the crystal's structure and ground state.", "The gap in r²SCAN is typically 20 to 30% too narrow, by our tests."], "caution": "Some of these results are doubtful; see the notes after them.", "structure": {"cell": {"a": 10.251, "c": 6.116}, "sites": [["La", "6c", 0.1396, 0.376, 0], ["Mg", "2a", 0, 0, 0.2909], ["Al", "2b", "1/3", "2/3", 0.4201], ["S", "2b", "1/3", "2/3", 0.7834], ["S", "6c", 0.0886, 0.234, 0.5473], ["S", "6c", 0.1031, 0.5833, 0.2743]], "relaxed_in": "r²SCAN", "starting_structure": "a calculated one from the Materials Project"}, "values": {"host_band_gap_eV": 3.37, "stable_charges": [1], "further_charges_may_be_stable": true, "transition_levels": [], "formation_energy_with_fermi_level_at_valence_band_top_eV": {"+1": -2.04}, "formation_energy_with_fermi_level_in_mid_gap_eV": -0.36, "growth_for_these_energies": {"favours_the_defect": "most", "chemical_potentials_from_elements_at_0_K_eV": {"Al": 0.0, "Mg": -1.23}, "in_equilibrium_with": ["elemental Al", "solid La₉Al₅S₂₁ from the Materials Project"]}, "opposite_growth": {"chemical_potentials_from_elements_at_0_K_eV": {"Al": -3.15, "Mg": -3.03}, "in_equilibrium_with": ["solid La₂S₃ from the Materials Project", "solid MgS from the Materials Project", "solid La₁₀S₁₉ from the Materials Project"], "adds_to_formation_energy_eV": 1.35}}, "ground_state": {"method": "r²SCAN", "program": "our DFT code", "energy_above_hull_meV_per_atom": 0, "magnetic_order": "none"}, "notes_on_the_results": {"notes": ["Aligned by the mean electrostatic potential, HSE06's valence-band top lies 0.37 eV below r²SCAN's, and its conduction-band bottom 0.20 eV above r²SCAN's, whose gap is 2.80 eV with the supercell's settings. Unless it is said below, a deep level stays put while those edges move, so its depth changes by that edge's shift.", "At a charge of +1, it has 6 S at 2.43 to 2.51 Å and 2 Mg at 3.06 to 3.09 Å, where Mg had 6 S at 2.57 to 2.62 Å and 2 Mg at 3.06 Å. At a charge of −1, it has 6 S at 2.45 to 2.92 Å and 2 Mg at 3.04 to 3.09 Å, where Mg had 6 S at 2.57 to 2.62 Å and 2 Mg at 3.06 Å.", "Much of the conduction-band bottom lies on La, whose 4f levels r²SCAN misplaces, so the defect's levels are less sure than usual.", "At a charge of −1, but for the move of the conduction-band bottom to HSE06's, electrons are bound hardly more deeply than in the perfect crystal, if at all, and may lie on the host. So that charge isn't counted. Whether a charge more negative than +1 is stable isn't known, since that turns on an energy that this method can't give.", "These numbers aren't settled, and are only for information. With the Fermi level at the valence-band top, the formation energy came out at 4.51 eV at a charge of −1. Counted from the valence-band top, the runs put the level (+1/−1) at 3.27 eV.", "With the Fermi level less than 2.04 eV above the valence-band top its energy is below zero, so it would form until it had pushed the Fermi level back.", "Only the nearest neighbours are listed, so longer bonds may be left out. HSE06 often makes so wide a gap too narrow, by a few tenths of an eV or, in the widest, by over 2 eV, so levels may lie further from one edge or both than is given, and one just inside the true gap may be missed. The edges' error also passes into the formation energies of charged states, and of those with a shallow or localised carrier."], "on_the_method": {"known_error": "This sort of defect wasn't checked systematically, but donors' levels deeper than 0.1 eV were 0.4 eV from measured ones on average, and anion vacancies' 0.6 eV; formation energies were 0.5 eV off for Schottky and Frenkel pairs, nearly all in halides, and a like calculation of neutral oxygen vacancies was 0.8 eV off."}}, "run_times": {"this_property": ["Our DFT code, r²SCAN single point (24 atoms, 36 k-points): 25 s on 4 vCPUs (Intel Xeon).", "Our DFT code, HSE06 single point with band energies (24 atoms, 36 k-points, bands at 1 k-point): 2.5 min on 32 vCPUs (Intel Xeon).", "Our DFT code, r²SCAN single point with band energies (24 atoms, 45 k-points, bands at 4 k-points): 27 s on 4 vCPUs (Intel Xeon).", "Our DFT code, r²SCAN DFPT Γ-point phonons, permittivity and Born charges with their ground state (24 atoms, 36 k-points, further k-points of its own for the field's response): 2.2 min on 16 vCPUs (AMD EPYC).", "pydefect, finite-size charge corrections, 13 runs: 1 to 3 s each on 4 vCPUs (AMD EPYC), summing to 27 s.", "Its runs, timed or not, include those on the perfect crystal, and any on an element, but not those behind its hull of competing phases."]}}